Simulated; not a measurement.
{"formula": "CsDyMgTe3", "space_group": "Cmcm", "property": "band gap", "method": {"name": "HSE06, without phonons or spin–orbit coupling, but for the values that name the coupling", "program": "our DFT code", "known_error": "In our tests on six semiconductors with 4f electrons in the core, HSE06's gap was narrower than the measured one, mostly an edge of absorption, by 0.35 eV on average and by up to 0.6."}, "notes": ["Real 4f levels can lie within the gap, and absorb light below it.", "Coordinates of k are in the reciprocal axes of the conventional cell.", "The remaining notes are on the crystal's structure and ground state.", "Dy is calculated as trivalent, with its 4f electrons held in the core, so their moment and levels are left out. Its PAW file is pslibrary's, regenerated with an added f projector that was set by agreement with VASP.", "The ground state's values with spin–orbit coupling are our DFT code's without it, plus the changes that VASP finds in r²SCAN, since our DFT code can't add it with our PAW files that hold 4f electrons in the core."], "caution": "The crystal's structure or ground state is in some doubt; see the notes after the results.", "values": {"band_gap_eV": 2.36, "gap_type": "indirect", "valence_top_at": "Γ", "conduction_bottom_at": "zone-boundary point k = (0, 1, 0)", "least_direct_gap_eV": 2.48, "least_direct_gap_at": "zone-boundary point k = (0, 1, 0)", "band_gap_with_spin_orbit_eV": 2.11, "least_direct_gap_with_spin_orbit_eV": 2.22}, "structure": {"cell": {"a": 4.495, "b": 16.725, "c": 11.793}, "sites": [["Cs", "4c", 0, 0.2555, 0.25], ["Dy", "4a", 0, 0, 0], ["Mg", "4c", 0, 0.5396, 0.25], ["Te", "4c", 0, 0.9397, 0.25], ["Te", "8f", 0, 0.3768, 0.5495]], "relaxed_in": "r²SCAN+rVV10", "starting_structure": "a calculated one, made by putting other elements into a structure from the Materials Project or the Crystallography Open Database and relaxing it with the learned potential PET-OMat"}, "ground_state": {"method": "r²SCAN+rVV10", "program": "our DFT code", "energy_above_hull_meV_per_atom": 0, "band_gap_eV": 1.99, "band_gap_with_spin_orbit_eV": 1.73, "magnetic_order_without_4f_moments": "none"}, "notes_on_the_results": {"notes": ["The gap with spin–orbit coupling is HSE06's, less the 0.25 eV that the coupling takes from the gap in VASP's r²SCAN on this structure. That is only an estimate, and may be too wide, since VASP's band edges weren't searched for. The least direct gap with it is estimated in the same way. The coupling can't be added in our DFT code, since our PAW files with 4f electrons in the core are only scalar-relativistic.", "The remaining notes are on the crystal's structure and ground state.", "The ground state's band edges weren't searched for again with spin–orbit coupling, so its gap with that may be too wide."]}, "run_times": {"this_property": ["Our DFT code, HSE06 single point with band energies (12 atoms, 24 k-points, bands at 3 k-points): 3.0 min on 16 vCPUs (Intel Xeon)."]}}